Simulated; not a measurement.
{"formula": "Ti2Ni2Al", "space_group": "P4_2/mnm", "property": "relaxed structure and formation energy", "method": {"name": "r²SCAN", "program": "dft", "known_error": "On alloys and other crystals with few anions or none in our tests, it missed measured formation enthalpies by 0.05 eV per atom and volumes by 1.5% on average. Its competing phases and elements may have used any of our builds. Put on one zero, their energies agreed within 0.13 meV per atom in nine of ten, but about one magnetic run in fifty ended in another state."}, "notes": ["A learned potential took the relaxation's first steps, and DFT finished it. No distortion of lower symmetry was looked for, except any that an order of spins or orbitals brings, so the crystal may be unstable against one.", "The hull is built from a list of measured and predicted phases of these elements, in the same method. Most of those were relaxed by a learned potential and then loosely by DFT, which in a few left the potential's cell as it was.", "In our tests the cohesive energies of 22 transition metals missed by 0.4 eV per atom on average, and a compound carries its elements' errors in proportion.", "The states at the Fermi level are averaged over about 0.1 eV.", "A label such as Ti1 counts that element's sites, in the structure's order.", "The formation energy is relative to ω-Ti (lower in r²SCAN than its usual form), ferromagnetic fcc Ni and fcc Al.", "Our list of phases has no other structure of this formula, so none was compared."], "structure": {"cell": {"a": 6.712, "c": 6.113}, "sites": [["Ti", "4f", 0.1573, 0.1573, 0], ["Ti", "4g", 0.3175, 0.6825, 0], ["Ni", "8j", 0.371, 0.371, 0.2217], ["Al", "4d", 0, 0.5, 0.25]], "relaxed_in": "r²SCAN", "before_relaxation": {"source": "a guess, made by putting other elements into another crystal's structure, and relaxing or resizing it with learned potentials", "space_group": "P4_2/mnm", "cell": {"a": 6.736, "c": 6.063}, "sites": [["Ti", "4f", 0.1609, 0.1609, 0], ["Ti", "4g", 0.3199, 0.6801, 0], ["Ni", "8j", 0.3716, 0.3716, 0.2284], ["Al", "4d", 0, 0.5, 0.25]]}}, "values": {"formation_energy_eV_per_atom": -0.53, "energy_above_hull_meV_per_atom": 0, "cohesive_energy_eV_per_atom": 4.98, "band_gap_eV": 0.0, "states_at_fermi_level_per_eV_per_atom": 0.62, "unenhanced_sommerfeld_coefficient_mJ_per_K2_per_mol_of_atoms": 1.46, "density_g_per_cm3": 5.79, "volume_Å3_per_atom": 13.77, "magnetic_order": "none", "dimensions_of_bonding": 3, "is_polar": false, "nearest_neighbours_Å": {"Ti–Ni": 2.44, "Ni–Al": 2.64}, "neighbours": {"Ti1": "6 Ni (2 at 2.44 and 4 at 2.57 Å), 4 Al at 2.96 Å and 5 Ti (1 at 2.99, 2 at 3.07 and 2 at 3.36 Å)", "Ti2": "6 Ni (2 at 2.47 and 4 at 2.52 Å), 4 Al at 2.89 Å and 5 Ti (2 at 3.07, 2 at 3.36 and 1 at 3.46 Å)", "Ni": "6 Ti at 2.44 to 2.57 Å, 2 Ni at 2.45 and 2.71 Å and 2 Al at 2.64 Å", "Al": "4 Ni at 2.64 Å, 8 Ti (4 at 2.89 and 4 at 2.96 Å) and 2 Al at 3.06 Å"}, "lowest_mixture_of_other_formulas": [{"formula": "Ni2TiAl", "space_group": "Fm-3m", "share_of_atoms": 0.533, "formation_energy_eV_per_atom": -0.636, "structure_is_from": "the Materials Project"}, {"formula": "Ti5Ni4Al", "space_group": "P4/m", "share_of_atoms": 0.333, "formation_energy_eV_per_atom": -0.428, "structure_is_by_analogy": true}, {"formula": "Ti3Al", "space_group": "P6_3/mmc", "share_of_atoms": 0.133, "formation_energy_eV_per_atom": -0.296, "structure_is_from": "the Materials Project"}], "energy_above_that_mixture_meV_per_atom": -9}, "notes_on_the_results": {"notes": ["The relaxed crystal is itself among the listed phases, one built by analogy with a form of Ti₂Ni₂In.", "No lower state came from starting with parallel or opposed spins."]}, "run_times": {"relaxation_and_ground_state": ["The learned potential PET-OMat, first guess at the structure, which DFT may not use (20 atoms): 8 s on 4 vCPUs (AMD EPYC).", "r²SCAN single point, 2 runs (20 atoms): 12 s (36 k-points, spin-polarised) and 15 s (180 k-points, light settings) on 4 vCPUs (AMD EPYC).", "r²SCAN single point, 9 runs (20 atoms): from 11 s to 51 s (both of those: 180 k-points, spin-polarised, light settings) on 16 vCPUs, summing to 2.7 min.", "r²SCAN relaxation (20 atoms, 128 k-points, 6 steps): 26 s on 16 vCPUs (Intel Xeon).", "r²SCAN single point with band energies (20 atoms, 180 k-points, bands at 90 k-points): 18 s on 16 vCPUs (Intel Xeon).", "Together these used 58 vCPU-minutes."]}}